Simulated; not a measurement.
{"formula": "CsNO2", "space_group": "P3_121", "property": "lattice thermal conductivity", "of": {"temperature_K": 600}, "method": {"name": "the phonons' Boltzmann equation with three-phonon, four-phonon and isotope scattering, and wave-like tunnelling between branches, on forces from r²SCAN", "program": "The DFT code, phono3py 4.13 and FourPhonon 1.3, with our own scripts for the force constants", "known_error": "In our tests near 300 K, some in PBEsol, crystals that were too anharmonic for this method or had imaginary modes came out at 0.3 to 4 times the measured value."}, "notes": ["The crystal is taken as perfectly ordered, and any mixing of its elements on one kind of site, as in a solid solution, would usually lower the conductivity, and greatly if their masses differ widely.", "Wavevectors q are in the reciprocal axes of the conventional cell.", "The remaining notes are on the crystal's structure and ground state.", "The gap in r²SCAN is typically 20 to 30% too narrow, by our tests."], "caution": "Some of these results are doubtful; see the notes after them.", "structure": {"cell": {"a": 5.934, "c": 7.889}, "sites": [["Cs", "3a", 0.303, 0, "1/3"], ["N", "3b", 0.3166, 0, "5/6"], ["O", "6c", 0.1087, 0.4847, 0.0524]], "relaxed_in": "r²SCAN", "starting_structure": "a calculated one from the Materials Project"}, "values": {"conductivity_W_per_m_K": null}, "ground_state": {"method": "r²SCAN", "program": "dft", "energy_above_hull_meV_per_atom": 0, "magnetic_order": "none"}, "notes_on_the_results": {"notes": ["The conductivity isn't settled, since at 600 K the calculated widths of its phonons are on average 97.7% of their frequencies, counting none as over 100%, and we trust this perturbation theory only up to 8%. Without four-phonon scattering, whose calculated rates are unsure once they are so high, the mean width would be 33.1%. The fitted force constants give no imaginary phonon.", "The solution itself came to 1.37 W/(m K), as a mean over directions. That and the figures below may be far off, and count as no values. In our tests, crystals that were too anharmonic mostly came out at 0.4 to 0.9 times their measured conductivities, but CuI at 4 times. The force constants were fitted to the forces in 118 randomly displaced supercells, with Born charges found by perturbation theory with r²SCAN.", "By direction, the solution came to 0.86 W/(m K) in the plane of a and b, and 2.39 along c.", "The heat capacity is 1.83 MJ/(m³ K). In displacements as large as classical thermal motion's, the cubic forces are 26% of the harmonic ones. The strongest bonds set that figure, which says little of a loosely held atom. Over all the modes, most of which carry little heat, the phonons' widths are on average 97.7% of their frequencies, and would be 33.1% without four-phonon scattering. Four-phonon collisions make 98% of the scattering of those that carry the heat.", "Half of the heat is carried by phonons below 17 cm⁻¹, and nine tenths below 115, in a spectrum that reaches 1347 and whose widest gap runs from 224 to 819. Half is carried by free paths of over 0.07 nm, in modes that hold 0.20% of the heat capacity. Half is carried by phonons that are faster than 1.4 km/s, and half by those that live longer than 0.04 ps. These medians follow whichever modes still carry the heat, so more scattering can raise them. Those figures are of the mean over directions. In the worst one, half of the heat is carried by modes that hold 0.12% of the heat capacity, and the carriers' velocities have a median component that way of 1.2 km/s, and their lifetimes a median of 0.04 ps. In the best, those are 0.16%, 1.0 km/s and 0.02 ps.", "By frequency, in steps of 25 cm⁻¹ from zero, the shares of the heat are 69, 13, 2, 4, 3, 2, 1, 1 and 3%, with 2% above 225. By branch, counted from the lowest at each wavevector, the first 6 carry 20, 27, 32, 2, 2 and 1%, and the other 30 together 16%.", "These are the 8 modes with the largest shares of the heat on this mesh of 847 wavevectors, each with its number of equivalent wavevectors, its frequency, speed and lifetime, and their joint share: branch 3 at q = (1/11, 0, 0), ×6, 17 cm⁻¹, 2.8 km/s, 0.09 ps, 16.3%; branch 2 at q = (1/11, 0, 0), ×6, 10 cm⁻¹, 1.5 km/s, 0.12 ps, 6.1%; branch 3 at q = (0, 0, 1/7), ×2, 17 cm⁻¹, 2.7 km/s, 0.09 ps, 6.0%; branch 3 at q = (0, 1/11, 1/7), ×6, 23 cm⁻¹, 2.5 km/s, 0.04 ps, 4.9%; branch 2 at q = (1/11, 0, 1/7), ×6, 12 cm⁻¹, 1.3 km/s, 0.10 ps, 4.0%; branch 1 at q = (1/11, 0, 0), ×6, 7 cm⁻¹, 1.4 km/s, 0.08 ps, 3.6%; branch 1 at q = (0, 1/11, 1/7), ×6, 12 cm⁻¹, 1.4 km/s, 0.07 ps, 2.9%; branch 3 at q = (1/11, 0, 1/7), ×6, 24 cm⁻¹, 2.6 km/s, 0.02 ps, 2.6%. The modes nearest Γ also stand for the longer waves that the mesh misses, so their shares, and those of the lowest frequencies, depend on the mesh. The four-phonon rates are sampled at random, so the lifetime and share of a mode that is scattered mostly that way can be far off.", "It would be 12% higher without four-phonon scattering, the same with one isotope of each element, and the same by relaxation times. Tunnelling between modes gives 100% of it, or 1.4 W/(m K), which is left out of the shares of the heat above. In grains of 100 nm, whose walls scatter every phonon, it is 1.37 W/(m K), or 100% as much. That includes 1.4 W/(m K) of tunnelling, which was calculated again with the walls' scattering added to the modes' widths. Of the heat in those grains, tunnelling aside, half is carried below 17 cm⁻¹ and nine tenths below 115, and the lowest three branches carry 79%. With tunnelling, the conductivity within such a grain is 0.86 W/(m K) along a, 0.86 along b and 2.39 along c. Tunnelling isn't calculated again for the mean values without four-phonon scattering and with one isotope of each element, but is held at 1.4 W/(m K).", "By the fitted force constants, the lowest optical mode at Γ is 43 cm⁻¹, moving the atoms mostly perpendicular to c, with 83% of its kinetic energy on Cs and 16% on O; and the lowest mode of the waves that double the cell, at M, is 21 cm⁻¹, with 60% of its kinetic energy on Cs and 31% on O. Under 40 cm⁻¹ the fit can be off by tens of cm⁻¹, and can hide a weak instability. A mode can be low because its atoms are heavy, so these shares needn't show which atom is held most loosely.", "At 600 K its phonons are strongly damped. Heat then also shifts their frequencies, which is left out, and can change the value by a third or more. The widths and the four-phonon share may be too high, and the conductivity too low, since the crystal has stiff bonds, with phonons up to 1347 cm⁻¹, and where such bonds swing, as in a molecular ion, this method can overstate four-phonon scattering.", "In its harmonic spectrum, by frozen waves, a mode at Γ or on the zone's boundary is too soft, beside the calculation's noise, to be sure of its frequency or that it's real."]}, "run_times": {"this_property": ["Drawing of randomly displaced supercells: 2 s on 4 vCPUs (AMD EPYC).", "r²SCAN single point, 48 runs: from 5 s (60 atoms, 4 k-points) to 15 s (60 atoms, 2×2×2 k-mesh) on 16 vCPUs (AMD EPYC), summing to 6.5 min.", "r²SCAN single point, 74 runs: from 11 s (36 atoms, 4 k-points) to 20 s (36 atoms, 2×2×2 k-mesh) on 4 vCPUs (AMD EPYC), summing to 19 min.", "r²SCAN DFPT permittivity and Born charges with their ground state (12 atoms, 100 k-points, further k-points of its own for the field's response): 8 s on 16 vCPUs (AMD EPYC).", "phono3py and FourPhonon, phonon Boltzmann transport with three-phonon scattering and randomly sampled four-phonon processes, after a fit of force constants to given forces (12 atoms, 847 three-phonon q-points): 4.2 min on 16 vCPUs (Intel Xeon).", "Together these used 4.1 vCPU-hours."]}}